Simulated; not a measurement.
{"formula": "Ca2Mg2GeSi", "space_group": "P4mm", "property": "point defect", "of": {"defect": "Mg vacancy"}, "method": {"name": "HSE06 supercell at one k-point, with the atoms held where r²SCAN left them after a search in PBEsol, and corrected for its size", "program": "VASP 6.6.1, with our DFT code for the band gap and the permittivities, and pydefect 0.10.1 for the correction"}, "notes": ["Charges from +2 to −2 were calculated, in a supercell of 48 atoms whose images lie 11.4 Å apart. There, at one mean-value k-point, away from Γ, VASP relaxed 20 defect structures with PBEsol, and then, with r²SCAN, the best at each charge that the defect held. A relaxation stops, often at its first step in the second functional, once it is predicted to gain under 4 meV more in the first or 8 meV in the second, and that gain is counted. One that runs out of steps may have up to 50 meV left. The size correction (after Kumagai and Oba) uses a static permittivity of 23 to 27 by axis, from our DFT code's perturbation theory with r²SCAN. That functional gives this crystal a direct gap of only 0.32 eV, so the permittivity is a rough one, from a coarse k-mesh that avoids the points of high symmetry.", "At a charge of 0 or above, the vacancy's holes can bond the anions around it in many ways. So further starting structures brought those anions together, or moved one towards the empty site. The most promising new structures, if any, were also relaxed in r²SCAN, and count where it finds them clearly lower. A still lower one isn't ruled out.", "A shallow level's depth isn't the hybrid's own, since the model takes its mass and permittivity from the study in r²SCAN."], "caution": "Some of these results are doubtful; see the notes after them.", "values": {"host_band_gap_eV": 0.5, "stable_charges": [0, -1, -2], "transition_levels": [{"charges": "0/-1", "above_valence_band_eV": 0.01, "below_conduction_band_eV": 0.48, "kind": "shallow acceptor"}, {"charges": "-1/-2", "above_valence_band_eV": 0.04, "below_conduction_band_eV": 0.45, "kind": "shallow acceptor"}]}, "structure": {"cell": {"a": 4.391, "c": 7.295}, "sites": [["Ca", "1a", 0, 0, 0], ["Ca", "1b", 0.5, 0.5, 0.3086], ["Mg", "2c", 0.5, 0, 0.6554], ["Ge", "1a", 0, 0, 0.4214], ["Si", "1b", 0.5, 0.5, 0.8853]], "relaxed_in": "r²SCAN", "starting_structure": "a calculated one from the Open Quantum Materials Database"}, "ground_state": {"method": "r²SCAN", "program": "our DFT code", "energy_above_hull_meV_per_atom": 24, "magnetic_order": "none"}, "notes_on_the_results": {"notes": ["VASP then ran HSE06 on two of the defect's structures and on the perfect cell, with the atoms held. Those are the states that were stable in r²SCAN or might become so, and the hybrid hasn't tested any other charge. The valence-band top is the perfect cell's highest level, moved by r²SCAN's step from its k-point to the true top, and the gap of 0.5 eV is HSE06's by our DFT code.", "As the Fermi level rises through the gap, the defect's charge goes from 0 to −1, then −2. (0/−1) is shallow: no deeper state of its hole was found, and a hydrogen-like model with a calculated band mass of 0.52 free-electron masses binds it by roughly 0.011 eV. (−1/−2) is shallow: no deeper state of its hole was found, and a hydrogen-like model with a calculated band mass of 0.52 free-electron masses binds it by roughly 0.044 eV. No positive state was found to be stable in the gap.", "Counting from the valence-band top, the study from r²SCAN's energies, in the same gap, has (0/−1) shallow, about 0.011 eV from the valence-band top by a hydrogen-like model; (−1/−2) shallow, about 0.044 eV from the valence-band top by a hydrogen-like model.", "At a charge of −2, its 2 nearest Si (at first 2.76 Å away) move about 0.1 Å outwards, its 2 nearest Ge (at first 2.78 Å away) move about 0.1 Å outwards, its 4 nearest Mg (at first 3.10 Å away) move about 0.1 Å inwards, and its 4 nearest Ca (at first 3.34 Å away) move about 0.15 Å inwards.", "In HSE06 some of the charge is in a band at a charge of −1, so that state is left out.", "These further numbers aren't settled. A state at a charge of −1 isn't counted, since some of the charge is in a band. If it is counted, then by HSE06's own states, at −1 and −2, (−1/−2) lies 0.09 eV inside the valence band. The energy of so spread a hole depends on the cell. At its one k-point, the perfect crystal's highest filled level lies 0.60 eV below the valence-band top, and the hole gains up to 0.12 eV by exchange with itself.", "The remaining notes are on the crystal's structure and ground state.", "In r²SCAN, a gap as narrow as this crystal's is often half the real one, or less."], "on_the_method": {"known_error": "This sort of defect wasn't checked systematically, but donors' levels deeper than 0.1 eV were 0.3 eV from measured ones on average, and anion vacancies' 0.5 eV."}}, "run_times": {"this_property": ["Our DFT code, r²SCAN single point (6 atoms, 64 k-points): 7 s on 4 vCPUs (Intel Xeon).", "Our DFT code, HSE06 single point with band energies, 6 runs (6 atoms, 108 k-points): from 31 s (bands at 4 k-points) to 97 s (bands at 6 k-points) on 16 vCPUs, summing to 6.1 min.", "Our DFT code, r²SCAN single point with band energies (6 atoms, 128 k-points, bands at 4 k-points): 9 s on 4 vCPUs (Intel Xeon).", "Our DFT code, r²SCAN DFPT permittivity and Born charges with their ground state (6 atoms, 75 k-points): 3.2 min on 4 vCPUs (Intel Xeon).", "Our DFT code, r²SCAN DFPT Γ-point phonons with their ground state (6 atoms, 75 k-points): 10 min on 4 vCPUs (Intel Xeon).", "pydefect, finite-size charge corrections, 17 runs: 2 to 3 s each on 4 vCPUs (AMD EPYC), summing to 35 s.", "Its runs, timed or not, include those on the perfect crystal, and the semilocal search for the defect's structures."]}}